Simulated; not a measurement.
{"formula": "La8Pd5Pt", "space_group": "I-4", "property": "plasma frequency and Fermi velocity", "method": {"name": "r²SCAN", "program": "The DFT code and BoltzTraP2 26.3.1", "known_error": "In our tests on 28 metals, its plasma frequencies missed the measured ones by 13% in the median and were mostly too high, most of all in the magnets Fe and FeSn, at 1.7 and 2.6 times the measured."}, "notes": ["BoltzTraP2 interpolated the bands from 1437 irreducible k-points. The sums over the Fermi surface are at 300 K, without spin–orbit coupling. The plasma frequency is Drude's, unscreened. All electrons are taken to have one mean free path λ, which isn't calculated. Correlations that make electrons heavier are left out."], "structure": {"cell": {"a": 9.18, "c": 9.202}, "sites": [["La", "8g", 0.0535, 0.3085, 0.9339], ["La", "8g", 0.0581, 0.1969, 0.3194], ["Pd", "2a", 0, 0, 0], ["Pd", "8g", 0.1221, 0.2491, 0.6279], ["Pt", "2c", 0, 0.5, 0.25]], "relaxed_in": "r²SCAN", "starting_structure": "a calculated one from the Alexandria database"}, "values": {"plasma_frequency_eV": 1.77, "rms_fermi_velocity_1e5_m_per_s": 1.78, "resistivity_times_mean_free_path_1e-16_ohm_m2": 31.3, "lowest_plasma_frequency_eV": 1.66, "highest_plasma_frequency_eV": 1.82, "resistivity_times_mean_free_path_along_best_axis_1e-16_ohm_m2": 30.1, "resistivity_times_mean_free_path_along_worst_axis_1e-16_ohm_m2": 34.0}, "ground_state": {"method": "r²SCAN", "program": "dft", "energy_above_hull_meV_per_atom": 28, "magnetic_order": "none"}, "notes_on_the_results": {"notes": ["The plasma frequency is 1.82 eV in the ab plane and 1.66 along c, with a root mean square of 1.77. On their own k-mesh, these sums have 1.04 states per eV and atom at the Fermi level.", "The resistivity times λ is 30.1 × 10⁻¹⁶ Ω m² in the ab plane and 34.0 along c, with a harmonic mean of 31.3."]}, "run_times": {"this_property": ["r²SCAN single point with band energies, 10 runs (14 atoms, 108 k-points): from 18 s (bands at 32 k-points) to 2.5 min (bands at 719 k-points) on 16 vCPUs (AMD EPYC), summing to 16 min.", "BoltzTraP2, band interpolation and Boltzmann transport, 5 runs (14 atoms, 10 bands): from 4 s (32 irreducible k-points) to 14 s (1,437 irreducible k-points) on 4 vCPUs (AMD EPYC), summing to 32 s.", "Together these used 4.3 vCPU-hours."]}}